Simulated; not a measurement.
{"formula": "Eu2O2Br", "space_group": "C2/m", "property": "band gap", "method": {"name": "HSE06, without phonons or spin–orbit coupling", "program": "dft", "known_error": "We have no test on trivalent europium, whose empty 4f level may set the gap, and in our tests on three chalcogenides of divalent europium, whose gaps start from 4f levels, HSE06 was 1 to 1.5 eV narrower than the measured gap."}, "notes": ["The least direct gap is taken within one spin.", "HSE06's band edges were sought on its k-mesh, at points where the ground state's bands lie at or near their edges, and where its own levels pointed to a narrower gap. So a place that symmetry doesn't fix is usually taken from those bands, and is only rough.", "HSE06 with spin–orbit coupling isn't set up here for magnets.", "Spin–orbit coupling, which is left out, splits a partly filled f shell, and may change this gap markedly.", "Coordinates of k are in the reciprocal axes of the conventional cell.", "The remaining notes are on the crystal's structure and ground state.", "A real form can lie above another if it is made at high pressure or temperature. DFT can also misrank two forms, as r²SCAN puts rutile above anatase, and hcp Co above bcc.", "r²SCAN can make the volume of a compound of divalent Eu 5% too small. It also binds trivalent Eu too weakly, by about 0.6 eV for each Eu atom beyond its usual error, in our test against measurement.", "r²SCAN can choose the wrong magnetic order in a metal."], "caution": "The crystal's structure or ground state is in some doubt; see the notes after the results.", "structure": {"cell": {"a": 12.841, "b": 3.979, "c": 9.668, "beta": 122.85}, "sites": [["Eu", "4i", 0.0448, 0, 0.3029], ["Eu", "4i", 0.3404, 0, 0.9462], ["O", "4i", 0.1473, 0, 0.9253], ["O", "4i", 0.45, 0, 0.8154], ["Br", "4i", 0.3297, 0, 0.3767]], "relaxed_in": "r²SCAN", "starting_structure": "a calculated one from the Materials Project"}, "values": {"band_gap_eV": 0.21, "gap_type": "indirect, but nearly direct", "valence_top_at": "near k = (0, 0.07, 0.5)", "conduction_bottom_at": "near k = (1, 0.11, 0)", "least_direct_gap_eV": 0.23, "least_direct_gap_at": "zone-boundary point k = (0, 0, 0.5)", "band_gap_with_spin_orbit_eV": null}, "ground_state": {"method": "r²SCAN", "program": "dft", "energy_above_hull_meV_per_atom": 39, "band_gap_eV": 0.0, "magnetic_order": "ferromagnetic", "kind_of_order_is_decided_in_this_method": false}, "notes_on_the_results": {"notes": ["Both edges belong to the majority spin.", "The remaining notes are on the crystal's structure and ground state.", "The crystal lies 39 meV per atom above another structure of this formula, one built by analogy with a form of Tm₂O₂Te, in space group P-3m1.", "Its Eu has a moment of about 6 μB, which marks it as trivalent, or nearly so. The real trivalent ion has no moment in its ground state, since its orbital moment, which is left out here, cancels its spin. r²SCAN also puts its one empty majority-spin 4f level at or just above the Fermi level, which closes any real gap or makes it far too narrow.", "The magnetic order is undecided, since the lowest states are too close to rank with confidence.", "r²SCAN puts europium's filled 4f states too high, which often closes a gap, and then makes its magnetic order unreliable. In that functional the crystal's electrons nearly fill whole bands, so the real one may well be a semiconductor."]}, "run_times": {"this_property": ["HSE06 single point with band energies, 3 runs (10 atoms, 81 k-points, spin-polarised): from 22 min to 34 min (both of those: bands at 9 k-points) on 16 vCPUs (AMD EPYC), summing to 87 min.", "PBEsol+U single point (10 atoms, 24 k-points, spin-polarised): 18 s on 4 vCPUs (AMD EPYC).", "PBEsol+U search for the lowest filling of the orbitals (10 atoms, 24 k-points, spin-polarised, light settings): 2.8 min on 4 vCPUs (AMD EPYC).", "PBEsol+U single point (10 atoms, 24 k-points, spin-polarised): 6 s on 4 vCPUs (AMD EPYC).", "Together these used 23 vCPU-hours."]}}